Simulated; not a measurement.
{"formula": "PdAuSi", "space_group": "F-43m", "property": "Bader charges", "method": {"name": "r²SCAN, with Bader's analysis of the density", "program": "our DFT code", "known_error": "In our tests on over 100 crystals, our DFT code's and VASP's mean charges of an element differed by 0.01 e in the median, and by about 0.3 e at most, in perchlorates, where our DFT code's match a calculation with all the electrons."}, "notes": ["A Bader charge is not an oxidation state: in a salt it's usually smaller, and in an alloy it also counts how the atoms share the space.", "Our own script averages the atoms' charges, and gives any maximum of the density on a bond between two like atoms of a non-metal or metalloid to those atoms.", "Electrons between the atoms, as in an electride, count as an atom's unless the density has a maximum there.", "The values leave out spin–orbit coupling."], "structure": {"cell": {"a": 5.829}, "sites": [["Pd", "4a", 0, 0, 0], ["Au", "4b", 0.5, 0.5, 0.5], ["Si", "4c", 0.25, 0.25, 0.25]], "relaxed_in": "r²SCAN", "starting_structure": "a calculated one from the Open Quantum Materials Database"}, "values": {"mean_charges_e": {"Pd": -0.29, "Au": -0.62, "Si": 0.91}, "mean_basin_volumes_Å3": {"Pd": 17.6, "Au": 21.0, "Si": 10.9}}, "ground_state": {"method": "r²SCAN", "program": "our DFT code", "energy_above_hull_meV_per_atom": 79, "magnetic_order": "none"}, "run_times": {"this_property": ["Our DFT code, r²SCAN single point with Bader charges (3 atoms, 16×16×16 k-mesh): 10 s on 4 vCPUs (AMD EPYC)."]}}